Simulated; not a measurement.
{"molecule": "Rh(O2CH)3", "what": "The cross section and rate for the ionisation of tris(formato)rhodium by electrons, with its polarisability, in the gas", "formula": "C3H3O6Rh", "ligands": {"O2CH": "formato"}, "about": "Each species is calculated as one molecule in vacuum, in its lowest form found. Molecules are chosen to fill series, and some have never been made.", "series": ["The ions of M(O2CH)3, in the gas", "The ions of RhX3, in the gas", "The ions of Rh(O2CH)ₙ, in the gas"], "method": {"structure": "The lowest form found of the neutral, a singlet, from starts that the learned potential OrbMol-v2 proposed. It was relaxed in ωB97X-D3(BJ), in PySCF.", "cross_section": "The binary-encounter-Bethe (BEB) model of Kim and Rudd (Phys. Rev. A 50, 3954), a formula with no fitted constant, on the binding and kinetic energies of Hartree–Fock orbitals from PySCF 2.15.1. Those are in def2-TZVP. The level with the largest share (72%) of the orbital that ωB97X-D3(BJ)'s ion lacks is moved to ωB97M-V's vertical ionisation energy, as is any that lies above that, and the others keep Hartree–Fock's energies, which are often too deep. The rates depend strongly on those levels, so they're rougher than the peak. It's the total over all the ions that a collision gives, but leaves out excitation followed by autoionisation. Orbitals of like energies are listed together. Atoms beyond Ne have that basis uncontracted, and SBKJC core potentials, after Huo and Kim (Chem. Phys. Lett. 319, 576). Ionisation from those cores is left out.", "on_G₀W₀'s_levels": "The same sum, on ωB97X-D3(BJ)'s orbitals in that basis, with their binding energies from PySCF's G₀W₀ (density-fitted, by analytic continuation), and with no level moved. Each estimates a band of the photoelectron spectrum, without spin–orbit coupling, though beyond about 20 eV a real band often breaks up into satellites. Levels that DFT puts deeper than 40 eV only keep DFT's energies, and are marked so. A level's make-up is Löwdin's, in the free atoms' orbitals.", "dipole_and_polarisability": "ωB97M-V without its VV10 term, in PySCF, with all electrons in x2c-TZVPPall and diffuse functions. The polarisability is the electronic part alone, from the dipole in small static fields."}, "checks_against_measurements": ["On 1 measured peak cross section of a transition metal's compound, BEB on Hartree–Fock's levels is off by 0.30 Å² (2.0%), but that is too few to judge. BEB on G₀W₀'s levels is off by 9.7%.", "The rates, and the cross sections away from the peak, aren't checked.", "On 23 measured first photoelectron bands of transition metals' compounds (mostly closed shells), G₀W₀ is off by a mean of 0.25 eV (2.6%) and at most 0.7 eV, which passes the limit of 5% that was set beforehand. Their deeper levels aren't checked.", "On 16 measured polarisabilities (of hydrides, halides, three metallocenes and OsO4), ωB97M-V is off by a mean of 0.31 Å³ (3.6%), which passes the limit of 6% that was set beforehand, as do its trends. It had no case like this one, so this counts as unchecked."], "doubts": ["Some of these results are doubtful; see the notes after them."], "vertical_ionisation_energy_eV": {"ωB97M-V": 9.93, "PBE0-D3(BJ)": 9.54, "r²SCAN-D4": 9.16, "B2GP-PLYP-D3(BJ)": 9.53}, "Hartree–Fock_orbitals_[binding_eV,kinetic_eV,electrons]": [[12.8, 73.0, 2, "moved to the ionisation energy"], [13.1, 67.1, 4], [13.5, 64.9, 6], [14.6, 74.7, 4], [14.8, 56.5, 2], [15.1, 64.4, 4], [15.9, 64.8, 2], [17.2, 51.1, 2], [18.3, 52.1, 4], [18.7, 60.6, 2], [19.2, 59.4, 4], [20.4, 56.1, 6], [23.4, 49.7, 6], [36.8, 77.8, 6], [40.2, 68.0, 6], [68.0, 65.7, 6], [105.7, 43.6, 2], [310.5, 436.1, 6], [560.3, 794.5, 12]], "BEB_cross_section_Å²": {"10 eV": 0.00485, "12 eV": 0.161, "15 eV": 0.779, "20 eV": 3.28, "30 eV": 8.54, "50 eV": 14.0, "70 eV": 16.1, "100 eV": 16.8, "200 eV": 14.8, "500 eV": 9.45, "1000 eV": 5.92}, "its_peak": {"eV": 100, "Å²": 16.8}, "BEB_rate_coefficient_for_Maxwellian_electrons_m³_per_s": {"kT = 2 eV": {"value": 1.4e-16, "with_the_methods'_highest_and_lowest_ionisation_energies": [1.4e-16, 1.8e-16]}, "kT = 3 eV": {"value": 1.4e-15, "with_the_methods'_highest_and_lowest_ionisation_energies": [1.4e-15, 1.7e-15]}, "kT = 5 eV": {"value": 1.2e-14, "with_the_methods'_highest_and_lowest_ionisation_energies": [1.2e-14, 1.3e-14]}, "kT = 10 eV": {"value": 8.3e-14, "with_the_methods'_highest_and_lowest_ionisation_energies": [8.3e-14, 8.5e-14]}}, "on_G₀W₀'s_levels": {"G₀W₀_levels_[binding_eV,kinetic_eV,electrons,make-up]": [[10.1, 79.9, 2, "63% Rh 4d, 35% O 2p"], [10.5, 78.7, 4, "64% Rh 4d, 30% O 2p"], [11.6, 69.5, 2, "98% O 2p"], [12.0, 66.9, 8, "82% O 2p"], [12.7, 60.6, 2, "75% O 2p"], [13.4, 66.0, 4, "68% O 2p"], [13.7, 55.9, 2, "58% O 2p"], [15.5, 52.9, 2, "63% O 2p, 31% C 2p"], [16.1, 50.2, 4, "59% O 2p, 29% C 2p"], [16.7, 60.4, 2, "74% O 2p"], [17.1, 60.3, 4, "65% O 2p"], [17.6, 58.5, 6, "54% O 2p"], [20.8, 48.9, 4, "23% C 2p, 22% O 2p"], [21.0, 46.8, 2, "25% O 2p, 22% C 2p"], [31.0, 79.4, 6, "69% O 2s, 26% C 2p"], [34.2, 68.7, 6, "54% O 2s, 23% C 2s"], [58.8, 65.6, 6, "98% Rh 4p", "DFT's"], [92.3, 44.0, 2, "98% Rh 4s", "DFT's"], [283.8, 435.5, 6, "99% C 1s", "DFT's"], [524.1, 793.8, 12, "100% O 1s", "DFT's"]], "BEB_cross_section_Å²": {"12 eV": 0.359, "15 eV": 2.08, "20 eV": 5.8, "30 eV": 12.1, "50 eV": 18.2, "70 eV": 20.3, "100 eV": 20.8, "200 eV": 17.9, "500 eV": 11.2, "1000 eV": 6.98}, "its_peak": {"eV": 92, "Å²": 20.8}, "BEB_rate_coefficient_for_Maxwellian_electrons_m³_per_s": {"kT = 2 eV": 3e-16, "kT = 3 eV": 2.8e-15, "kT = 5 eV": 2.1e-14, "kT = 10 eV": 1.2e-13}, "agreement": "Its first level, at 10.06 eV, is 1% above ωB97M-V's vertical ionisation energy without its spin–orbit shift. Its peak is 24% above that on Hartree–Fock's levels, and its rate at kT = 3 eV is 97% above theirs."}, "in_ωB97M-V": {"dipole_moment_D": 0.0, "mean_polarisability_Å³": 12.9}, "atoms_in_ωB97X-D3(BJ)_Å": "Rh 0.000 0.000 0.000; O 0.425 -1.760 -0.959; C 0.055 -1.234 -2.051; O -0.344 -0.031 -2.020; H 0.080 -1.803 -2.996; O -0.192 1.970 0.531; C 0.987 2.178 0.115; O 1.625 1.194 -0.364; H 1.442 3.182 0.169; O 0.124 -0.453 1.995; C -1.042 -0.945 1.937; O -1.638 -0.920 0.819; H -1.524 -1.379 2.830", "notes_on_the_results": {"doubts": ["ωB97M-V lies 0.40 eV outside the other functionals' range for the vertical ionisation energy, so the main value is unsure. In smaller compounds of transition metals where it did so, CCSD(T) usually lay towards the others."]}, "run_times": ["ωB97X-D3(BJ) relaxations of a neutral species, with its vibrations, and its single points in four functionals and with spin–orbit coupling, and its ions at that structure, its Hartree–Fock orbitals and its dipole in small fields, in PySCF (13 atoms): 2,468 s on 8 vCPUs (Intel Xeon).", "ωB97X-D3(BJ) single points of a neutral and its cation, with the neutral's Hartree–Fock orbitals and G0W0 levels, in PySCF (13 atoms): 144 s on 8 vCPUs (Intel Xeon)."]}